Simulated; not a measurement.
{"formula": "Ca3Th2PuP6", "space_group": "C2/m", "property": "magnetic ordering temperature, exchange couplings and magnons", "method": {"name": "r²SCAN+rVV10 fit to collinear orders' energies, with a classical Monte Carlo", "program": "The DFT code and UppASD 6.0.2", "known_error": "Our tests had too few crystals with such spins to give its error."}, "notes": ["These values belong to the calculated collinear order, which may well not be the real one, and another order would have others.", "The couplings are from the energies of collinear orders, with the relaxed crystal held. 10 runs were made, in cells of up to 24 atoms. The k-meshes have 30 to 32 points.", "The Curie–Weiss temperature is much rougher than an ordering temperature, and can have the wrong sign where couplings compete.", "With the same couplings, quantum spins S would have mean-field and Curie–Weiss temperatures (S + 1)/S times as large as these classical ones.", "The remaining notes are on the crystal's structure and ground state.", "A partly filled 5f shell has several states in r²SCAN, and a calculation can end in one that is up to 0.1 eV per atom above the lowest, with another gap and another ranking of the magnetic orders.", "With spin–orbit coupling a gap in r²SCAN+rVV10 is usually too narrow, so it needn't be nearer the real one than the gap without.", "r²SCAN+rVV10 can choose the wrong magnetic order, or give one to a crystal that really has none."], "caution": "Some of these results are doubtful; see the notes after them.", "structure": {"cell": {"a": 7.193, "b": 12.429, "c": 7.102, "beta": 109.63}, "sites": [["Ca", "2a", 0, 0, 0], ["Ca", "4g", 0, 0.3326, 0], ["Th", "4h", 0, 0.1661, 0.5], ["Pu", "2d", 0, 0.5, 0.5], ["P", "4i", 0.252, 0, 0.7366], ["P", "8j", 0.2424, 0.337, 0.7369]], "relaxed_in": "r²SCAN+rVV10", "starting_structure": "a calculated one from the Alexandria database"}, "values": {"neel_temperature_K": null}, "ground_state": {"method": "r²SCAN+rVV10", "program": "dft", "energy_above_hull_meV_per_atom": 12, "magnetic_order": "antiferromagnetic"}, "notes_on_the_results": {"notes": ["Because of the f moments of Pu, none of the figures below is given as a value.", "They are fitted to E = −Σ J e·e over pairs of unit vectors, so a positive J favours parallel spins. There are 5 couplings, out to 9.2 Å, which take in those of longer bonds. They have as many terms as there are energies, so nothing tests the fit. The spins are Pu 4.0 μB, by the orders' net moments. Spin–orbit coupling is left out, and the functional describes the f moments of Pu badly, so what follows may be far from the truth.", "The chief couplings in meV, each with the first atom's number of such neighbours and how their spins lie: Pu–Pu −0.49 (2 at 7.10 Å, opposed), −1.30 (2 at 7.18 Å, parallel), +1.25 (4 at 7.18 Å, parallel), −0.19 (2 at 8.24 Å, opposed), −0.07 (4 at 9.21 Å, opposed).", "All of one atom's couplings add up to: Pu +4.01 meV. In such a sum each counts as positive where it favours this order. In the model, parallel spins lie 1.6 meV per spin above this order, with the structure held.", "Cooled in UppASD, the model ends in a spiral or canted state, 0.44 meV per spin below this order. That gain is 18.1% of the cooled state's energy. In that state the Pu–Pu pairs at 7.18 Å that are parallel in this order have a mean cosine of +0.26, and the Pu–Pu pairs at 8.24 Å that are opposed in this order have a mean cosine of −0.21.", "In a classical Monte Carlo (UppASD) the cooled state orders at 10 K, against 19 K in mean field. That state isn't the collinear order that was calculated. The Curie–Weiss temperature is +3.0 K for these classical spins.", "The remaining notes are on the crystal's structure and ground state.", "The ground state's moments on plutonium are the spins alone, without the orbital moments that spin–orbit coupling brings. The real moments on plutonium, and their order, may be quite different, or they may vanish.", "In r²SCAN+rVV10, a gap as narrow as this crystal's is often half the real one, or less."]}, "run_times": {"this_property": ["r²SCAN+rVV10 single point, 10 runs (24 atoms, spin-polarised): from 78 s to 4.9 min (both of those: 32 k-points) on 16 vCPUs, summing to 28 min.", "UppASD, classical Heisenberg Monte Carlo temperature scan with the model's ground state (2 spins and 14 couplings per cell, supercells of some thousands of spins): 2.3 min on 16 vCPUs (AMD EPYC).", "Together these used 8.2 vCPU-hours."]}}